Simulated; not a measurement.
{"formula": "GdY2N3", "space_group": "P-3m1", "property": "magnetocrystalline anisotropy and orbital moments", "method": {"name": "r²SCAN with spin–orbit coupling, in the projected form, by second variation, and then self-consistently", "program": "dft", "known_error": "On insulators of Gd and Eu in our tests, the results that passed our checks missed the measured anisotropy by up to 0.4 meV for each such atom. r²SCAN has no unique form for spins that can tilt. On 60 random magnets with small cells, in the DFT code but with older PAW data and coarser k-meshes, the spin–orbit part in its multicollinear form, which we trust less, differed from the projected form's by a median of 21%, and had the other sign for 6."}, "notes": ["These values belong to the calculated collinear order, which may well not be the real one, and another order would have others.", "A half-filled f shell has next to no orbital moment, so its own anisotropy is small. In our tests on gadolinium and on compounds of it and of europium, the results that passed our checks missed the measured anisotropy by up to 0.4 meV for each such atom in insulators, in r²SCAN, and by up to 1.8 in metals, in PBEsol.", "The anisotropy is for 0 K, and includes the dipolar energy. We haven't tested the orbital moments against measurements.", "An element's sites are numbered as they come in the structure.", "The remaining notes are on the crystal's structure and ground state.", "r²SCAN can choose the wrong magnetic order, or give one to a crystal that really has none."], "caution": "Some of these results are doubtful; see the notes after them.", "values": {"anisotropy_constant_MJ_per_m3": -0.66, "anisotropy_energy_meV_per_magnetic_atom": -0.37, "easy_plane_at_right_angles_to": "c", "direction_is_clear_of_the_known_error": false, "spin_magnetisation_T": 0.91, "orbital_moments_μB": {"spins along c": {"Gd": 0.011}, "spins along a": {"Gd": 0.012}}}, "structure": {"cell": {"a": 3.48, "c": 8.529}, "sites": [["Gd", "1a", 0, 0, 0], ["Y", "2d", "1/3", "2/3", 0.3348], ["N", "1b", 0, 0, 0.5], ["N", "2d", "1/3", "2/3", 0.8305]], "relaxed_in": "r²SCAN", "starting_structure": "a calculated one from the Open Quantum Materials Database"}, "ground_state": {"method": "r²SCAN", "program": "dft", "energy_above_hull_meV_per_atom": 3, "magnetic_order": "ferromagnetic", "kind_of_order_is_decided_in_this_method": false}, "notes_on_the_results": {"notes": ["Spin–orbit coupling is added to the collinear state by second variation, and then self-consistently. In r²SCAN the spin moments within atomic spheres are Gd 6.91, N2 −0.06 μB. Without spin–orbit coupling, and on a rough k-mesh, the gap is about 0.4 eV. With the coupling, the narrowest in the self-consistent runs is 0.16 eV.", "The spins come out lying in the plane at right angles to c. Along c they cost 0.367 meV per magnetic atom more, so K = −0.66 MJ/m³. K is less than semilocal functionals can miss by for half-filled f shells, so which direction is easier isn't settled.", "In meV per magnetic atom, the energy along a less that along c is made of −0.031 from spin–orbit coupling in second variation, +0.000 from making it self-consistent and −0.337 from the dipolar fields between the atoms (without a sample's shape). Half the change in each element's spin–orbit energy is Gd −0.033, Y +0.005, N +0.000. That splits what two elements cause together equally between them, and would add up to the first part if second order were exact.", "Orbital moments are means over a site's atoms, projected on orthogonalised (Löwdin) atomic orbitals, in second variation, and positive where parallel to the atom's spin.", "The anisotropy field 2|K|/M would be 1.81 T, but no field, magnetic hardness or energy product is given as a value, since K's sign isn't settled.", "The dipolar part is summed over the spin density of the run without spin–orbit coupling. It leaves out each atom's field on itself, taking an atom to be all the points that lie nearest to it. With touching spheres as the atoms, it would be −0.338 meV per magnetic atom, in place of −0.337.", "In its projected form, r²SCAN sees the spin density only along the direction that is being tested, so a tilt of the spins away from that direction has no exchange field.", "The finest k-mesh has 1,944 points, with a smearing of 0.05 eV. The directions are compared by their free energies at that smearing. The PAW data and the cutoff, of 561 eV, are the defaults of the DFT code.", "The remaining notes are on the crystal's structure and ground state.", "The magnetic order is undecided, since the lowest states are too close to rank with confidence.", "The gap depends on the order: in r²SCAN and on the same k-points, another state, with opposed spins and no net moment, has a gap that is 0.27 eV wider.", "In r²SCAN, a gap as narrow as this crystal's is often half the real one, or less."]}, "run_times": {"this_property": ["r²SCAN single point (6 atoms, 243 k-points, spin-polarised): 7 s on 8 vCPUs (Intel Xeon).", "NumPy and SciPy, dipolar sum over the spin density: 2 s on 8 vCPUs (Intel Xeon).", "r²SCAN single point with force-theorem magnetic anisotropy, continued from the converged state (6 atoms, 243 k-points, 1,944-point k-mesh for the non-self-consistent bands, spin-polarised): 36 s on 8 vCPUs (Intel Xeon).", "r²SCAN+SOC single point, 2 runs (6 atoms, 1,944 k-points, non-collinear): 45 s to 1.8 min each on 8 vCPUs (Intel Xeon).", "Together these used 26 vCPU-minutes."]}}